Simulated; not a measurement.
{"formula": "Tl5AsSe4Br2", "space_group": "Amm2", "property": "relaxed structure and formation energy", "method": {"name": "r²SCAN+rVV10", "program": "our DFT code"}, "notes": ["DFT took every step of the relaxation. No distortion of lower symmetry was looked for, except any that an order of spins or orbitals brings, so the crystal may be unstable against one.", "The values with spin–orbit coupling rest on a further run, with no atom moved. All the others leave it out. In our tests on six compounds, our DFT code and VASP differed by 0.01 eV per atom on average in the coupling's effect on the formation energy.", "The hull is built from a list of measured and predicted phases of these elements, in the same method. Most of those were relaxed by a learned potential and then loosely by DFT, which in a few left the potential's cell as it was.", "Without spin–orbit coupling, which lowers free atoms of Tl, Pb, Bi and Po, the cohesive energy is too high.", "A label such as Tl1 counts that element's sites, in the structure's order.", "Our list of phases has no other structure of this formula, so none was compared.", "Without spin–orbit coupling, a narrow gap in r²SCAN+rVV10 of a compound of Sb, Te, Hg or Tl can be too wide as well as too narrow."], "caution": "Some of these results are doubtful; see the notes after them.", "structure": {"cell": {"a": 9.956, "b": 9.83, "c": 7.897}, "sites": [["Tl", "2a", 0, 0, 0], ["Tl", "8f", 0.257, 0.1827, 0.4152], ["As", "2b", 0.5, 0, 0.8598], ["Se", "4c", 0.3059, 0, 0.0289], ["Se", "4e", 0.5, 0.1961, 0.6965], ["Br", "4d", 0, 0.1994, 0.692]], "relaxed_in": "r²SCAN+rVV10", "before_relaxation": {"source": "a calculated one from the Alexandria database", "space_group": "Amm2", "cell": {"a": 10.12, "b": 10.081, "c": 8.336}, "sites": [["Tl", "2a", 0, 0, 0], ["Tl", "8f", 0.2604, 0.1904, 0.4697], ["As", "2b", 0.5, 0, 0.9087], ["Se", "4c", 0.3084, 0, 0.0732], ["Se", "4e", 0.5, 0.1943, 0.752], ["Br", "4d", 0, 0.2248, 0.7325]]}}, "values": {"formation_energy_eV_per_atom": -0.497, "energy_above_hull_meV_per_atom": 44, "cohesive_energy_eV_per_atom": 2.88, "band_gap_eV": 0.8, "gap_is_direct": false, "least_direct_gap_eV": 0.88, "density_g_per_cm3": 6.76, "volume_Å3_per_atom": 32.2, "magnetic_order": "none", "formation_energy_with_spin_orbit_eV_per_atom": -0.436, "band_gap_with_spin_orbit_eV": 0.73, "least_direct_gap_with_spin_orbit_eV": 0.84, "dimensions_of_bonding": 3, "is_polar": true, "nearest_neighbours_Å": {"As–Se": 2.32, "Tl–Se": 3.05, "Tl–Br": 3.12}, "neighbours": {"Tl1": "2 Se at 3.05 Å and 4 Br (2 at 3.12 and 2 at 3.32 Å)", "Tl2": "4 Se at 3.20 to 3.57 Å, 2 Br at 3.32 and 3.37 Å and 1 Tl at 3.59 Å", "As": "4 Se (2 at 2.32 and 2 at 2.35 Å) [AsSe₄ tetrahedron]", "Se1": "1 As at 2.35 Å and 5 Tl (1 at 3.05, 2 at 3.28 and 2 at 3.57 Å)", "Se2": "1 As at 2.32 Å and 4 Tl (2 at 3.20 and 2 at 3.29 Å)", "Br": "6 Tl (1 at 3.12, 3 at 3.32 and 2 at 3.37 Å)"}, "shortest_distances_of_other_pairs_Å": {"Tl–As": 3.97}, "lowest_mixture_of_other_formulas": [{"formula": "Tl3AsSe4", "space_group": "Pnma", "share_of_atoms": 0.667, "formation_energy_eV_per_atom": -0.334, "structure_is_from": "the Materials Project"}, {"formula": "TlBr", "space_group": "Pm-3m", "share_of_atoms": 0.333, "formation_energy_eV_per_atom": -0.954, "structure_is_from": "the Materials Project"}], "energy_above_that_mixture_meV_per_atom": 44}, "notes_on_the_results": {"notes": ["The crystal's relaxation moved far from the starting structure.", "Through its 2 Se and 4 Br, Tl1 shares faces with 4 Tl, edges with 4 Tl, and corners with 8 Tl (Tl–Br–Tl 118 to 156°) and 2 As. Through its 4 Se and 2 Br, Tl2 shares faces with 3 Tl, edges with 3 Tl and 1 As, and corners with 9 Tl (Tl–Se/Br–Tl 60 to 161°) and 2 As. Through its 4 Se, As shares edges with 4 Tl, and corners with 10 Tl.", "The formation energy is relative to hcp Tl, grey As, trigonal Se and solid Br₂.", "No moments survive from a start with parallel spins.", "The band gap is indirect, from the zone-boundary point k = (0, 1, 0) to a point near k = (0.5, 0, 0.64). The least direct gap lies at the zone-boundary point k = (0.5, 1, 0). Here k is in the reciprocal axes of the conventional cell."], "on_the_method": {"known_error": "On compounds with a large volume per atom in our tests, it missed measured formation enthalpies by 0.06 eV per atom and volumes by 1.7% on average. Its competing phases and elements may have used any of our builds. Put on one zero, their energies agreed within 0.13 meV per atom in nine of ten, but about one magnetic run in fifty ended in another state."}}, "run_times": {"relaxation_and_ground_state": ["The learned potential PET-MAD, first guess at the structure, which DFT may not use (12 atoms): 19 s on 4 vCPUs (AMD EPYC).", "Our DFT code, r²SCAN+rVV10 single point, 3 runs (12 atoms, 32 k-points): from 16 s to 38 s (spin-polarised) on 4 vCPUs (Intel Xeon), summing to 91 s.", "Our DFT code, r²SCAN+rVV10 relaxation, 6 runs (12 atoms): from 7 s (32 k-points, 6 steps) to 17 s (48 k-points, 7 steps) on 16 vCPUs, summing to 67 s.", "Our DFT code, r²SCAN+rVV10 single point with band energies, 2 runs (12 atoms, 72 k-points): 11 s (bands at 87 k-points) and 18 s (bands at 31 k-points) on 16 vCPUs.", "Our DFT code, r²SCAN+rVV10 single point with band energies (12 atoms, 72 k-points, bands at 14 k-points): 38 s on 4 vCPUs (Intel Xeon).", "Our DFT code, r²SCAN+rVV10+SOC single point with band energies (12 atoms, 32 k-points, bands at 9 k-points): 24 s on 16 vCPUs (Intel Xeon).", "Together these used 42 vCPU-minutes."]}}